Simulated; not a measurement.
{"formula": "Cs3Ba(PO4)2", "space_group": "C2/m", "property": "effective masses", "method": {"name": "r²SCAN without spin–orbit coupling or phonons, as the bare bands' conductivity masses, averaged over each edge's carriers at 300 K", "program": "The DFT code and BoltzTraP2 26.3.1", "known_error": "We have no test on magnets or on bands as narrow as its holes', whose masses depend strongly on the functional, and whose real carriers often hop as small polarons."}, "notes": ["A carrier's mass is the harmonic mean over directions.", "The distance to the next band is the least at one k-point, among the states within 0.1 eV of the edge.", "A density-of-states mass is that of one band with both spins which would hold as many carriers.", "The moments are held in their order, which a real crystal may have lost at 300 K. Another order, even of nearly the same energy, can halve or double a heavy mass.", "Coordinates of k are in the reciprocal axes of the conventional cell.", "The remaining notes are on the crystal's structure and ground state.", "By the formula's charges, its anions' p bands have holes, which r²SCAN tends to spread too far. A real crystal would probably trap those, on single anions or between two, and so have a wider gap.", "r²SCAN can choose the wrong magnetic order, or give one to a crystal that really has none."], "caution": "Some of these results are doubtful; see the notes after them.", "structure": {"cell": {"a": 10.881, "b": 6.219, "c": 8.249, "beta": 94.06}, "sites": [["Cs", "2a", 0, 0, 0], ["Cs", "4i", 0.3299, 0, 0.2857], ["Ba", "2c", 0, 0, 0.5], ["P", "4i", 0.3435, 0, 0.7473], ["O", "4i", 0.2025, 0, 0.7058], ["O", "4i", 0.3615, 0, 0.9352], ["O", "8j", 0.0982, 0.2968, 0.3218]], "relaxed_in": "r²SCAN", "starting_structure": "a calculated one from the Alexandria database"}, "values": {"electron_mass_mₑ": 1.7, "electron_masses_by_direction_mₑ": {"at 5° from [101]": 0.67, "at 10° from [10−1]": 6.0, "along b": 9.5}, "electron_density_of_states_mass_mₑ": 1.6, "effective_density_of_conduction_states_at_300_K_per_cm3": 5.2e+19, "conduction_bottom_at": "zone-boundary point k = (1, 0, −0.5)", "distance_to_the_next_conduction_band_of_its_spin_eV": "over 5", "distance_to_the_conduction_bottom_of_the_other_spin_eV": "over 5", "hole_mass_mₑ": 6.6, "hole_masses_by_direction_mₑ": {"at 4° from [101]": 2.6, "at 12° from [10−1]": 23, "along b": 37}, "hole_density_of_states_mass_mₑ": 7.6, "effective_density_of_valence_states_at_300_K_per_cm3": 5.3e+20, "valence_top_at": "zone-boundary point k = (0.5, 0.5, 0)", "distance_to_the_next_valence_band_of_its_spin_eV": 0.08, "distance_to_the_valence_top_of_the_other_spin_eV": 0.31}, "ground_state": {"method": "r²SCAN", "program": "dft", "energy_above_hull_meV_per_atom": 55, "magnetic_order": "ferromagnetic", "kind_of_order_is_decided_in_this_method": false}, "notes_on_the_results": {"notes": ["Electrons, whose edge lies at the zone-boundary point k = (1, 0, −0.5): 0.67 mₑ at 5° from [101], 5.99 at 10° from [10−1] and 9.54 along b, with a harmonic mean of 1.70. Their density-of-states mass, that of one band with both spins which would hold as many carriers as all their valleys do, is 1.62 mₑ. At the edge's own wavevector, the next band of its spin lies 6.55 eV higher. Among the states within 0.1 eV of the edge, that vertical distance falls to about 5.92 eV. The other spin's edge lies about 5.32 eV higher.", "The gap of these bands, 0.11 eV, is well under HSE06's, 0.42, so their edges may be other states than the real ones, or have other shapes.", "The remaining notes are on the crystal's structure and ground state.", "The crystal's relaxation began in space group P-3m1 with 14 atoms in the primitive cell, and didn't keep that symmetry.", "The magnetic order is undecided, since the lowest states are too close to rank with confidence.", "The gap depends on the order: in r²SCAN and on the same k-points, another state, with opposed spins and no net moment, has a gap that is 0.12 eV wider."]}, "run_times": {"this_property": ["r²SCAN single point with band energies, 6 runs (14 atoms, 144 k-points, spin-polarised): from 16 s to 55 s (both of those: bands at 320 k-points) on 16 vCPUs, summing to 3.4 min.", "BoltzTraP2, band interpolation and Boltzmann transport (14 atoms, 9 bands, 623 irreducible k-points): 26 s on 4 vCPUs (AMD EPYC).", "Together these used 56 vCPU-minutes."]}}